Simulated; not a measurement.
{"formula": "IrP2", "space_group": "P2_1/c", "property": "shifts of the vibrations at Γ with pressure", "method": {"name": "harmonic modes at Γ, from force constants by perturbation theory in r²SCAN, in cells with 2% less and more volume, with the shape and atoms relaxed", "program": "The DFT code, with our own scripts for the modes and their slopes", "known_error": "In our tests on 14 insulators without moments, half of 62 measured slopes, all under 10 cm⁻¹ per GPa, were met within 0.4, and nine in ten within 1.1."}, "notes": ["A Grüneisen parameter is −d ln ν/d ln V, and a slope is that times the frequency over the bulk modulus, both at zero pressure and 0 K.", "In our tests, two codes' Grüneisen parameters differed by up to 0.15 for lines above 170 cm⁻¹, and mostly by up to 0.4 for those from 90 to 150, and none under 90 was compared. For a line near 90 cm⁻¹ that pressure softens fast, they were −5.9 and −4.4.", "Polar modes are taken at their transverse frequencies.", "The cell's angles change too, so the axes' changes needn't add up to the volume's.", "The values leave out spin–orbit coupling."], "structure": {"cell": {"a": 5.771, "b": 5.806, "c": 5.87, "beta": 111.32}, "sites": [["Ir", "4e", 0.2278, 0.0011, 0.2085], ["P", "4e", 0.1654, 0.1235, 0.8119], ["P", "4e", 0.3422, 0.6183, 0.1298]], "relaxed_in": "r²SCAN", "starting_structure": "a calculated one from the Materials Project"}, "values": {"highest_mode_slope_cm-1_per_GPa": 3.1, "highest_mode_gruneisen_parameter": 1.22, "least_gruneisen_parameter_of_modes_from_50_cm-1": 0.7, "modes": [{"frequency_cm-1": 134, "symmetry": "Bg", "allowed_in": "Raman", "gruneisen_parameter": 0.7, "slope_cm-1_per_GPa": 0.4, "kinetic_energy_and_motion": "Ir 86%"}, {"frequency_cm-1": 140, "symmetry": "Ag", "allowed_in": "Raman", "gruneisen_parameter": 0.7, "slope_cm-1_per_GPa": 0.5, "kinetic_energy_and_motion": "Ir 85%"}, {"frequency_cm-1": 145, "symmetry": "Au", "allowed_in": "infrared", "gruneisen_parameter": 0.8, "slope_cm-1_per_GPa": 0.6, "kinetic_energy_and_motion": "Ir 95%"}, {"frequency_cm-1": 151, "symmetry": "Bg", "allowed_in": "Raman", "gruneisen_parameter": 0.7, "slope_cm-1_per_GPa": 0.5, "kinetic_energy_and_motion": "Ir 89%"}, {"frequency_cm-1": 154, "symmetry": "Ag", "allowed_in": "Raman", "gruneisen_parameter": 0.8, "slope_cm-1_per_GPa": 0.6, "kinetic_energy_and_motion": "Ir 91%"}, {"frequency_cm-1": 161, "symmetry": "Au", "allowed_in": "infrared", "gruneisen_parameter": 1.1, "slope_cm-1_per_GPa": 0.9, "kinetic_energy_and_motion": "Ir 93%"}, {"frequency_cm-1": 178, "symmetry": "Bu", "allowed_in": "infrared", "gruneisen_parameter": 1.61, "slope_cm-1_per_GPa": 1.4, "kinetic_energy_and_motion": "Ir 100%"}, {"frequency_cm-1": 205, "symmetry": "Ag", "allowed_in": "Raman", "gruneisen_parameter": 1.65, "slope_cm-1_per_GPa": 1.6, "kinetic_energy_and_motion": "Ir 96%"}, {"frequency_cm-1": 209, "symmetry": "Bg", "allowed_in": "Raman", "gruneisen_parameter": 1.68, "slope_cm-1_per_GPa": 1.7, "kinetic_energy_and_motion": "Ir 98%"}, {"frequency_cm-1": 287, "symmetry": "Bg", "allowed_in": "Raman", "gruneisen_parameter": 0.88, "slope_cm-1_per_GPa": 1.2, "kinetic_energy_and_motion": "P 86%"}, {"frequency_cm-1": 288, "symmetry": "Ag", "allowed_in": "Raman", "gruneisen_parameter": 0.89, "slope_cm-1_per_GPa": 1.2, "kinetic_energy_and_motion": "P 85%"}, {"frequency_cm-1": 293, "symmetry": "Au", "allowed_in": "infrared", "gruneisen_parameter": 0.8, "slope_cm-1_per_GPa": 1.1, "kinetic_energy_and_motion": "P 87%"}, {"frequency_cm-1": 307, "symmetry": "Bu", "allowed_in": "infrared", "gruneisen_parameter": 1.03, "slope_cm-1_per_GPa": 1.5, "kinetic_energy_and_motion": "P 81%, Ir 19%"}, {"frequency_cm-1": 314, "symmetry": "Au", "allowed_in": "infrared", "gruneisen_parameter": 1.32, "slope_cm-1_per_GPa": 2.0, "kinetic_energy_and_motion": "P 94%; stretches Ir–P"}, {"frequency_cm-1": 317, "symmetry": "Bu", "allowed_in": "infrared", "gruneisen_parameter": 1.41, "slope_cm-1_per_GPa": 2.2, "kinetic_energy_and_motion": "P 76%, Ir 24%; stretches Ir–P"}, {"frequency_cm-1": 322, "symmetry": "Ag", "allowed_in": "Raman", "gruneisen_parameter": 0.91, "slope_cm-1_per_GPa": 1.4, "kinetic_energy_and_motion": "P 99%"}, {"frequency_cm-1": 333, "symmetry": "Bg", "allowed_in": "Raman", "gruneisen_parameter": 1.05, "slope_cm-1_per_GPa": 1.7, "kinetic_energy_and_motion": "P 97%"}, {"frequency_cm-1": 346, "symmetry": "Au", "allowed_in": "infrared", "gruneisen_parameter": 2.09, "slope_cm-1_per_GPa": 3.5, "kinetic_energy_and_motion": "P 88%; stretches Ir–P"}, {"frequency_cm-1": 359, "symmetry": "Bg", "allowed_in": "Raman", "gruneisen_parameter": 1.63, "slope_cm-1_per_GPa": 2.8, "kinetic_energy_and_motion": "P 94%; stretches Ir–P"}, {"frequency_cm-1": 359, "symmetry": "Bu", "allowed_in": "infrared", "gruneisen_parameter": 1.79, "slope_cm-1_per_GPa": 3.1, "kinetic_energy_and_motion": "P 98%; stretches Ir–P"}, {"frequency_cm-1": 359, "symmetry": "Ag", "allowed_in": "Raman", "gruneisen_parameter": 1.72, "slope_cm-1_per_GPa": 3.0, "kinetic_energy_and_motion": "P 91%; stretches Ir–P"}, {"frequency_cm-1": 377, "symmetry": "Ag", "allowed_in": "Raman", "gruneisen_parameter": 1.64, "slope_cm-1_per_GPa": 3.0, "kinetic_energy_and_motion": "P 99%; stretches Ir–P"}, {"frequency_cm-1": 385, "symmetry": "Bg", "allowed_in": "Raman", "gruneisen_parameter": 1.64, "slope_cm-1_per_GPa": 3.0, "kinetic_energy_and_motion": "P 98%; stretches Ir–P"}, {"frequency_cm-1": 390, "symmetry": "Au", "allowed_in": "infrared", "gruneisen_parameter": 1.2, "slope_cm-1_per_GPa": 2.2, "kinetic_energy_and_motion": "P 97%; stretches Ir–P"}, {"frequency_cm-1": 392, "symmetry": "Bu", "allowed_in": "infrared", "gruneisen_parameter": 1.12, "slope_cm-1_per_GPa": 2.1, "kinetic_energy_and_motion": "P 99%; stretches Ir–P"}, {"frequency_cm-1": 441, "symmetry": "Ag", "allowed_in": "Raman", "gruneisen_parameter": 1.43, "slope_cm-1_per_GPa": 3.0, "kinetic_energy_and_motion": "P 99%; stretches Ir–P"}, {"frequency_cm-1": 463, "symmetry": "Au", "allowed_in": "infrared", "gruneisen_parameter": 1.43, "slope_cm-1_per_GPa": 3.2, "kinetic_energy_and_motion": "P 99%"}, {"frequency_cm-1": 464, "symmetry": "Bu", "allowed_in": "infrared", "gruneisen_parameter": 1.44, "slope_cm-1_per_GPa": 3.2, "kinetic_energy_and_motion": "P 99%"}, {"frequency_cm-1": 469, "symmetry": "Ag", "allowed_in": "Raman", "gruneisen_parameter": 1.54, "slope_cm-1_per_GPa": 3.5, "kinetic_energy_and_motion": "P 100%; stretches P–P and Ir–P"}, {"frequency_cm-1": 475, "symmetry": "Bu", "allowed_in": "infrared", "gruneisen_parameter": 1.47, "slope_cm-1_per_GPa": 3.4, "kinetic_energy_and_motion": "P 98%; stretches Ir–P"}, {"frequency_cm-1": 479, "symmetry": "Au", "allowed_in": "infrared", "gruneisen_parameter": 1.48, "slope_cm-1_per_GPa": 3.4, "kinetic_energy_and_motion": "P 98%; stretches Ir–P"}, {"frequency_cm-1": 501, "symmetry": "Bg", "allowed_in": "Raman", "gruneisen_parameter": 1.53, "slope_cm-1_per_GPa": 3.7, "kinetic_energy_and_motion": "P 100%; stretches P–P"}, {"frequency_cm-1": 526, "symmetry": "Bg", "allowed_in": "Raman", "gruneisen_parameter": 1.22, "slope_cm-1_per_GPa": 3.1, "kinetic_energy_and_motion": "P 100%; stretches Ir–P"}], "bulk_modulus_GPa": 207, "percent_change_of_axes_for_1_percent_of_volume": {"a": 0.36, "b": 0.3, "c": 0.31}}, "ground_state": {"method": "r²SCAN", "program": "dft", "energy_above_hull_meV_per_atom": 0, "magnetic_order": "none"}, "notes_on_the_results": {"notes": ["A separate calculation of its harmonic spectrum, by frozen waves, found no imaginary mode at its own wavevectors.", "The remaining notes are on the crystal's structure and ground state.", "At its size, the gap in r²SCAN is typically 20 to 40% too narrow, by our tests, and can be under half the real one."]}, "run_times": {"this_property": ["r²SCAN relaxation in a fixed cell, 7 runs (12 atoms, 240 k-points): from 7 s (3 steps) to 17 s (5 steps) on 16 vCPUs (AMD EPYC), summing to 80 s.", "r²SCAN DFPT Γ-point phonons with their ground state, 3 runs (12 atoms, 80 k-points): 14 to 26 s each on 16 vCPUs, summing to 64 s.", "Together these used 38 vCPU-minutes."]}}